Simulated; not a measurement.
{"material": "amorphous Al₃₀Mg₂₈Si₂₇Zr₁₅ oxynitride with 50% N", "family": "silicate glasses and oxynitrides", "design": {"base": "Al", "second": "Si", "second_percent": 27, "third": "Zr", "third_percent": 15, "fourth": "Mg", "fourth_percent": 28, "nitrogen": 50}, "nominal_atomic_percent": {"Al": 13.3, "Mg": 12.41, "N": 27.84, "O": 27.84, "Si": 11.97, "Zr": 6.65}, "method": "One cell of this glass, which learned potentials quenched from the melt and DFT then relaxed. One cell's values scatter about the glass's. Springs kept the hot anions from pairing. So fast a quench leaves more disorder than a real glass has, and the composition may really crystallise or unmix. VASP then calculated the cells in r²SCAN+rVV10 at one k-point, without spin. A cell counts as relaxed if no force is over 0.15 eV/Å. A learned potential proposes how the ions follow a strain or a field, and directions in which it slides are pinned. That can leave one cell's modulus a fifth too high. The moduli are Voigt's averages, an upper bound. Neighbours are counted within 1.32 times the cation's usual distance to its three nearest anions, and their means are over the cations. The mean bond length averages each kind of bond's median. The formation energy is from the elements' crystals and molecules, whose runs had their own cutoff and k-meshes, with no correction. The electrons' responses are plain r²SCAN's. The spectrum is of independent electrons on a finer mesh, with the empty bands raised by HSE06's shift. Tauc's line is fitted where α is 30,000 to 200,000 per cm, and no gap is given where it ends well below the cells' lowest transitions. The index is at 633 nm, from ε∞ in a finite field, with that spectrum's dispersion.", "check_against_measurements": {"summary": "Against measurements on dense films and bulk glasses of oxides and oxynitrides, this method's mean error, and its root-mean-square error in a change, were: density 1% low and 5% (45 cases); Young's modulus 18% low and 21% (29 cases); index 1% high and 3% (34 cases); dielectric constant κ 3% low and 37% (76 cases); Tauc gap 13% low and 23% (31 cases, and 1 with no value). Over amorphous materials of all sorts, they were 1% high and 2% for 50 bond lengths, and 1% high and 13% for 53 coordination numbers. No formation energy or thermal conductivity was compared.", "properties": {"density": {"bar": "met", "least_change_taken_as_resolved": "12%"}, "Young's modulus": {"bar": "missed, with an error in a change of 21% (23% among films), against a bar of 11% and 64% for predicting no change", "least_change_taken_as_resolved": "26%"}, "refractive index": {"bar": "missed, with an error in a change of 4.1% among films, against a bar of 3.5% and 19% for predicting no change", "least_change_taken_as_resolved": "7%"}, "dielectric constant κ": {"bar": "missed, with an error in a change of 37% (45% among films), against a bar of 15% and 90% for predicting no change", "least_change_taken_as_resolved": "57%"}, "Tauc gap": {"bar": "missed, with an error in a change of 23%, against a bar of 9% and 39% for predicting no change", "least_change_taken_as_resolved": "26%"}, "mean bond length": {"bar": "missed, with an error in a change of 2.7% among films, against a bar of 2% and 22% for predicting no change", "least_change_taken_as_resolved": "4%"}, "mean coordination number": {"bar": "missed, with an error in a change of 13% (15% among films), against a bar of 10% and 69% for predicting no change", "least_change_taken_as_resolved": "17%"}}}, "atoms_in_the_cell": {"Al": 13, "Mg": 12, "N": 27, "O": 27, "Si": 12, "Zr": 6}, "density_g_per_cm3": 3.369, "youngs_modulus_gpa": 136.977, "mean_coordination": 4.442, "mean_bond_length_angstrom": 1.935, "formation_energy_ev_per_atom": -2.168, "bulk_modulus_gpa": 88.874, "shear_modulus_gpa": 55.094, "failures": [], "structure_from_the_learned_potential": {"cubic_cell_side_angstrom": 10.501, "positions_angstrom": {"Al": [[2.288, 8.867, 10.054], [0.772, 1.972, 6.234], [7.564, 10.474, 1.609], [2.542, 4.689, 5.447], [7.322, 6.001, 5.38], [5.466, 8.102, 9.823], [3.893, 1.82, 5.625], [4.751, 9.096, 1.676], [1.661, 3.96, 2.571], [6.526, 5.069, 0.612], [10.109, 0.288, 10.202], [3.788, 5.891, 8.287], [10.217, 2.74, 8.503]], "Mg": [[3.773, 8.632, 4.545], [7.161, 6.452, 8.491], [7.723, 0.676, 4.797], [3.369, 3.834, 0.367], [5.343, 0.538, 10.288], [10.025, 5.205, 6.651], [9.137, 7.972, 4.41], [9.309, 3.205, 4.629], [6.5, 8.902, 6.683], [0.58, 9.355, 1.834], [1.418, 7.328, 7.03], [7.988, 0.172, 8.327]], "N": [[5.111, 7.972, 3.104], [7.171, 1.753, 1.143], [6.401, 9.282, 0.693], [9.929, 6.781, 8.118], [5.231, 2.772, 2.897], [5.284, 2.878, 6.476], [7.243, 4.504, 2.237], [2.554, 2.359, 2.04], [0.145, 9.378, 3.807], [2.392, 9.343, 8.248], [10.179, 9.79, 8.586], [7.744, 8.479, 8.427], [6.391, 1.625, 8.965], [2.968, 4.862, 3.63], [7.154, 7.755, 5.11], [4.091, 0.364, 1.546], [2.391, 2.866, 5.933], [9.71, 8.818, 6.196], [2.369, 8.31, 2.787], [9.072, 1.772, 9.531], [4.116, 0.918, 7.283], [3.851, 8.15, 0.318], [6.931, 0.434, 6.568], [1.148, 1.598, 8.133], [8.017, 7.405, 2.599], [1.438, 0.016, 0.345], [9.188, 9.825, 0.969]], "O": [[8.812, 5.214, 4.949], [6.837, 5.251, 6.999], [1.285, 0.087, 6.185], [9.877, 1.137, 5.197], [0.156, 6.78, 3.606], [4.732, 5.147, 1.067], [5.016, 9.585, 8.862], [5.93, 5.028, 4.831], [3.877, 0.836, 4.207], [4.504, 8.921, 6.357], [5.172, 6.897, 8.497], [2.067, 7.979, 5.331], [3.718, 4.287, 9.002], [10.469, 3.927, 3.096], [9.971, 3.201, 6.707], [1.186, 7.715, 0.388], [7.253, 3.997, 9.936], [7.204, 9.907, 3.331], [9.456, 6.16, 0.678], [1.298, 5.555, 6.193], [0.5, 4.143, 9.113], [1.834, 5.012, 1.06], [3.326, 1.914, 10.056], [7.797, 2.316, 3.787], [2.262, 6.59, 8.698], [4.033, 5.256, 6.553], [6.723, 6.666, 10.421]], "Si": [[3.999, 1.598, 2.765], [9.35, 8.402, 7.828], [2.641, 1.085, 0.826], [5.881, 1.472, 7.348], [7.508, 2.374, 10.022], [3.953, 9.733, 7.632], [6.748, 8.21, 3.501], [5.509, 4.51, 6.346], [1.117, 10.396, 7.888], [1.215, 8.005, 3.961], [10.45, 10.051, 5.308], [6.945, 2.807, 2.493]], "Zr": [[8.24, 8.0, 0.574], [0.514, 6.003, 9.725], [9.175, 5.583, 2.606], [3.04, 2.61, 8.107], [2.854, 6.849, 1.578], [4.936, 4.79, 3.081]]}}, "structure_relaxed_by_dft": {"cubic_cell_side_angstrom": 10.483, "positions_angstrom": {"Al": [[2.284, 8.843, 10.031], [0.778, 1.962, 6.206], [7.546, 10.457, 1.622], [2.529, 4.695, 5.425], [7.307, 5.989, 5.377], [5.47, 8.093, 9.808], [3.892, 1.818, 5.605], [4.739, 9.066, 1.681], [1.649, 3.946, 2.56], [6.506, 5.074, 0.609], [10.088, 0.289, 10.194], [3.783, 5.898, 8.267], [10.192, 2.728, 8.478]], "Mg": [[3.783, 8.623, 4.535], [7.161, 6.442, 8.483], [7.726, 0.678, 4.795], [3.358, 3.826, 0.361], [5.357, 0.53, 10.293], [9.998, 5.189, 6.66], [9.147, 7.917, 4.414], [9.292, 3.2, 4.624], [6.491, 8.889, 6.682], [0.586, 9.323, 1.826], [1.404, 7.324, 7.009], [7.984, 0.182, 8.322]], "N": [[5.119, 7.941, 3.101], [7.144, 1.752, 1.147], [6.392, 9.265, 0.699], [9.896, 6.768, 8.117], [5.207, 2.781, 2.906], [5.252, 2.881, 6.486], [7.215, 4.5, 2.23], [2.546, 2.352, 2.034], [0.158, 9.337, 3.799], [2.382, 9.316, 8.225], [10.151, 9.789, 8.57], [7.722, 8.475, 8.424], [6.374, 1.628, 8.962], [2.954, 4.876, 3.6], [7.155, 7.744, 5.119], [4.086, 0.363, 1.533], [2.383, 2.865, 5.889], [9.719, 8.775, 6.191], [2.391, 8.301, 2.773], [9.056, 1.773, 9.53], [4.107, 0.915, 7.268], [3.847, 8.123, 0.318], [6.925, 0.436, 6.565], [1.148, 1.607, 8.103], [8.016, 7.387, 2.608], [1.435, 0.007, 0.333], [9.17, 9.81, 0.977]], "O": [[8.801, 5.22, 4.932], [6.83, 5.239, 6.997], [1.283, 0.089, 6.171], [9.852, 1.12, 5.177], [0.193, 6.744, 3.567], [4.707, 5.16, 1.057], [5.001, 9.579, 8.861], [5.917, 5.021, 4.827], [3.867, 0.814, 4.198], [4.505, 8.901, 6.345], [5.168, 6.898, 8.476], [2.086, 7.952, 5.32], [3.719, 4.293, 8.985], [10.443, 3.901, 3.093], [9.943, 3.184, 6.684], [1.17, 7.704, 0.386], [7.239, 4.004, 9.918], [7.189, 9.891, 3.337], [9.43, 6.148, 0.67], [1.282, 5.546, 6.185], [0.498, 4.136, 9.067], [1.813, 4.987, 1.045], [3.298, 1.918, 10.022], [7.78, 2.321, 3.788], [2.255, 6.59, 8.684], [4.019, 5.262, 6.537], [6.705, 6.673, 10.409]], "Si": [[3.992, 1.593, 2.758], [9.326, 8.391, 7.823], [2.632, 1.077, 0.823], [5.868, 1.467, 7.345], [7.493, 2.376, 10.011], [3.944, 9.714, 7.62], [6.749, 8.196, 3.514], [5.495, 4.508, 6.343], [1.114, 10.384, 7.879], [1.238, 7.977, 3.943], [10.439, 10.017, 5.293], [6.916, 2.809, 2.498]], "Zr": [[8.239, 7.99, 0.58], [0.514, 5.986, 9.708], [9.16, 5.558, 2.595], [3.04, 2.618, 8.081], [2.844, 6.824, 1.565], [4.921, 4.818, 3.079]]}}, "run_times": ["melt and quench on the learned potential PET-MAD-S 1.6 (with VASP's single points, to correct its pressure), 6 runs (97 to 104 atoms): 5,658 to 6,115 s each on 4 vCPUs (AMD EPYC).", "r²SCAN+rVV10 relaxation in VASP, 6 runs (97 to 104 atoms): 170 to 425 s each on 16 vCPUs (AMD EPYC, Intel Xeon).", "r²SCAN response to a field in VASP, 4 runs (97 atoms): 856 to 1,308 s each on 16 vCPUs (AMD EPYC).", "r²SCAN+rVV10 force constants in VASP, 4 runs (97 atoms): 356 to 415 s each on 16 vCPUs (AMD EPYC).", "r²SCAN+rVV10 elastic constants in VASP, 6 runs (97 to 104 atoms): 420 to 968 s each on 16 vCPUs (AMD EPYC, Intel Xeon).", "HSE06 levels in VASP, 4 runs (97 atoms): 99 to 219 s each on 16 vCPUs (AMD EPYC).", "r²SCAN optical spectrum in VASP, 4 runs (97 atoms): 325 to 654 s each on 16 vCPUs (AMD EPYC, Intel Xeon)."]}